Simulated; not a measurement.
{"film": "amorphous Ga–Zn oxide (Ga:Zn = 1:1)", "defect": "one H in an oxygen vacancy", "method": "Plane-wave PAW DFT in VASP 6.6.1, with the potentials In_d, Ga_d_GW, Zn, O and H, at 450 eV, in a periodic amorphous cell of about 72 metal atoms, made self-consistent at the one k-point (¼, ¼, ¼). Each run begins with a rough one in PBEsol, which in a charged cell gives a BRMIX warning, as it starts from neutral atoms. Every run is a single point at a structure that r²SCAN relaxed in our DFT code, in a cell that a learned potential had quenched. A defect's structure is a minimum from a search about one site. It needn't be the lowest there, nor its charge the stable one. The cell has one defect for about 100 O, and a uniform background cancels any charge. Its O are matched to the perfect film's by the least movement, which also names any vacant site, and a distance from the defect is from the nearest of that site and its H. r²SCAN and LAK are meta-GGAs, and HSE06 is a screened hybrid. A hyperfine coupling, as ESR or ENDOR sees it, is between the cell's one unpaired electron and a nucleus, with the atoms at rest, scalar relativity and no spin–orbit coupling. It has an isotropic (Fermi contact) part and a dipolar one, and its principal values include both. The core's polarisation is included for O, and left out for the metals. The nuclear g-factors are 5.586 for ¹H, −0.758 for ¹⁷O, 1.231 for ¹¹⁵In, 1.344 for ⁶⁹Ga and 0.350 for ⁶⁷Zn, from PySCF's table. An atom's spin is that within its own sphere, so the atoms' spins add up to less than one, and H's small sphere holds only about 37% of a neutral H atom's. The spread is the share of the atoms over which the spin lies, by the participation ratio of their spins' sizes. The pattern's standard deviation is that in field of all the ESR lines together, resolved splittings included, from the couplings of all the cell's In, Ga and H, taken as those isotopes, over all directions, at a g of 2 and in a much greater field. It isn't one line's width, and where one nucleus gives most of it, ESR may see separate lines. In, Ga and Zn count as bonded to O within 2.65, 2.35 and 2.5 Å, and to H within 2.45, 2.2 and 2.25, and H to O within 1.3.", "film's_making": "The film is modelled by 8 cubic, periodic and stoichiometric cells of 162 atoms, with no surface and no hydrogen of their own. A learned potential cooled each from a melt, at 10 K/ps from 1,900 to 700 K, at no pressure. r²SCAN relaxed the cells to zero pressure, though a cube keeps a shear stress of about 1 GPa, and aged them: it put a vacancy (neutral, and +2) or a proton at each O, or a hydride beside each metal atom, relaxed, undid that and relaxed again, and kept any form that was over 0.04 eV lower with no O–O or metal–metal bond. A wider search can still find lower ones. A sputtered or ALD film isn't made so, and its structure may differ.", "known_errors": "Such a form is almost never the stable one, and many sites have none. Of about 2,100, 99% lay over the mean of the two neighbouring charges in HSE06, and a neutral H atom by 1.7 to 3.2 eV. In eight small radicals in r²SCAN, each element's largest principal values were on average within 3% of those of PySCF with all electrons. In another, whose spin lies in a p orbital of O, r²SCAN's isotropic part there was 50% too large, and HSE06's 4%. At a Zn with spin in its d shell, the core's term that is left out can exceed the isotropic coupling. In six defects' cells in r²SCAN, four k-points moved the largest isotropic coupling by at most 3%, though in three the gap closed, so a larger cell, which wasn't tried, might not hold the electron so. LAK's and HSE06's values are at r²SCAN's structure, and would differ at their own. No second code has repeated a film.", "lab_check": "Against the largest principal values at ten nuclei, of interstitial Zn in ZnSe, H in CaF₂, muonium in MgO and the radicals ZnH, GaO and InO, HSE06's median miss was 5%, with eight within 30%, which passes our bars of 15% and three quarters. r²SCAN's was 5%, and LAK's 6%. But the only Ga and In among them, in GaO and InO, were 46 and 68% too small in HSE06, 30 and 44% in r²SCAN, and 10 and 12% in LAK. We found no measured coupling of a vacancy, or in a film.", "series": "Hyperfine couplings: single H atoms in oxygen vacancies in amorphous Ga–Zn oxide (Ga:Zn = 1:1)", "cell": {"name": "cell 3, site 89, from a later search", "atoms_with_no_defect": "Ga36 Zn36 O90", "side_Å": 12.71, "film's_density_g/cm³": 5.17}, "charge": "0", "hydrogen_is": "H on metal", "metals_about_the_vacant_site_in_the_perfect_film": "GaZn3", "atoms_within_4_Å_of_the_defect_or_described_below,_by_their_numbers_in_this_cell,_xyz_in_Å": "the vacant site: -0.51 -0.41 0.40; H 161: 0.00 0.00 0.00; Zn 36: -0.44 -0.68 -1.46; Zn 58: -1.00 1.26 0.84; Ga 14: -1.56 -1.64 1.39; Zn 60: 1.80 1.35 0.97; O 119: 0.44 2.48 0.17; O 108: -2.70 1.22 -0.05; O 153: 2.79 -0.21 0.33; O 147: 0.76 -2.32 -1.46; O 145: -2.20 -1.57 -1.56; O 73: -0.72 0.79 -2.64; O 95: -1.53 1.04 2.70; Ga 16: -3.27 -0.41 -0.55; O 120: 1.32 0.30 2.60; O 141: -1.08 -1.52 3.14; Zn 65: -0.05 2.46 -1.82; O 107: -1.17 -3.46 0.79; O 154: -3.45 -1.47 1.02; Zn 42: 2.66 -1.37 -1.15; Ga 21: 0.60 -3.41 0.06; Zn 45: 2.27 -1.27 1.92; Ga 1: -0.14 0.11 3.68; O 83: 1.52 -2.95 1.55; Ga 0: -4.72 -2.70 1.56; Ga 29: -1.92 -4.61 2.04; Zn 62: -1.09 -2.73 4.61", "about_this_form": ["A wider search in r²SCAN has since found a lower form at this site and charge.", "In r²SCAN this form's highest filled level lies over the conduction edge or within 0.3 eV of it, so in a larger cell the band may take its electrons."], "electrons": "one more than O²⁻, OH⁻, H⁻ and H₂ need", "spin's_spread": {"r²SCAN": 0.029, "LAK": 0.027, "HSE06": 0.025}, "atom_with_the_most_spin_in_its_sphere": {"r²SCAN": "Ga 14", "LAK": "Ga 14", "HSE06": "Ga 14"}, "nuclei,_which_are_any_H_and_the_atoms_with_the_most_spin_or_contact_density": [{"nucleus": "¹H of atom 161", "neighbours_(and_how_many_O_each_metal_has)": "Zn at 1.67 Å (3 O), Zn at 1.82 Å (3 O); nearest O at 2.52 and 2.82 Å", "spin_in_s,_p_and_d": {"r²SCAN": "0.042 0.001 0.000", "LAK": "0.041 0.001 0.000", "HSE06": "0.040 0.001 0.000"}, "isotropic_coupling_MHz": {"r²SCAN": 170, "LAK": 165, "HSE06": 157}, "principal_values_MHz": {"r²SCAN": [165, 167, 177], "LAK": [160, 162, 173], "HSE06": [152, 154, 166]}}, {"nucleus": "⁶⁹Ga of atom 14", "neighbours": "O at 1.82, 1.93 and 1.95 Å; nearest metal Ga at 2.87 Å", "from_the_defect_Å": 1.9, "in_the_perfect_film": "O at 1.80, 1.83, 1.90 and 1.91 Å; nearest metal Ga at 2.95 Å", "moved_from_there_Å": 0.11, "spin_in_s,_p_and_d": {"r²SCAN": "0.184 0.111 0.001", "LAK": "0.196 0.117 -0.001", "HSE06": "0.196 0.114 0.005"}, "isotropic_coupling_MHz": {"r²SCAN": 3676, "LAK": 3970, "HSE06": 3901}, "principal_values_MHz": {"r²SCAN": [3608, 3610, 3809], "LAK": [3894, 3895, 4121], "HSE06": [3830, 3831, 4043]}}, {"nucleus": "¹⁷O of atom 141", "neighbours_(and_how_many_O_each_metal_has)": "Ga at 1.82 Å (3 O), Zn at 1.90 Å (4 O), Ga at 1.96 Å (5 O)", "from_the_defect_Å": 3.02, "in_the_perfect_film": "Ga at 1.80 Å (4 O), Zn at 1.90 Å (4 O), Ga at 1.95 Å (5 O)", "moved_from_there_Å": 0.05, "spin_in_s,_p_and_d": {"r²SCAN": "0.007 0.042 0.000", "LAK": "0.007 0.046 0.000", "HSE06": "0.008 0.043 0.000"}, "isotropic_coupling_MHz": {"r²SCAN": -67.4, "LAK": -66.7, "HSE06": -69.4}, "principal_values_MHz": {"r²SCAN": [-58.2, -58.5, -85.5], "LAK": [-57.5, -57.7, -84.8], "HSE06": [-59.7, -60.2, -88.4]}}, {"nucleus": "¹⁷O of atom 154", "neighbours_(and_how_many_O_each_metal_has)": "Ga at 1.85 Å (4 O), Ga at 1.90 Å (4 O), Ga at 1.93 Å (3 O)", "from_the_defect_Å": 3.18, "in_the_perfect_film": "Ga at 1.86 Å (4 O), Ga at 1.90 Å (4 O), Ga at 1.90 Å (4 O)", "moved_from_there_Å": 0.15, "spin_in_s,_p_and_d": {"r²SCAN": "0.012 0.037 0.000", "LAK": "0.011 0.040 0.000", "HSE06": "0.013 0.038 0.000"}, "isotropic_coupling_MHz": {"r²SCAN": -115, "LAK": -110, "HSE06": -119}, "principal_values_MHz": {"r²SCAN": [-107, -107, -130], "LAK": [-102, -103, -125], "HSE06": [-110, -111, -135]}}, {"nucleus": "⁶⁷Zn of atom 36", "neighbours": "O at 1.90, 1.98 and 2.03 Å; H at 1.67 Å; nearest metal Ga at 2.98 Å", "from_the_defect_Å": 1.67, "in_the_perfect_film": "O at 1.89, 1.97, 1.97 and 2.01 Å; nearest metal Zn at 2.99 Å", "moved_from_there_Å": 0.13, "spin_in_s,_p_and_d": {"r²SCAN": "0.002 0.008 0.011", "LAK": "0.002 0.007 0.011", "HSE06": "0.002 0.008 0.010"}, "isotropic_coupling_MHz": {"r²SCAN": 9.6, "LAK": 9.5, "HSE06": 10.8}, "principal_values_MHz": {"r²SCAN": [5.8, 7.9, 15.2], "LAK": [5.7, 7.7, 15.0], "HSE06": [7.1, 9.1, 16.1]}}, {"nucleus": "⁶⁹Ga of atom 0", "neighbours": "O at 1.84, 1.85, 1.85 and 1.89 Å; nearest metal Zn at 3.19 Å", "from_the_defect_Å": 4.93, "in_the_perfect_film": "O at 1.84, 1.85, 1.86 and 1.89 Å; nearest metal Zn at 3.22 Å", "moved_from_there_Å": 0.12, "spin_in_s,_p_and_d": {"r²SCAN": "0.009 0.004 0.001", "LAK": "0.008 0.004 0.001", "HSE06": "0.008 0.005 0.001"}, "isotropic_coupling_MHz": {"r²SCAN": 192, "LAK": 162, "HSE06": 161}, "principal_values_MHz": {"r²SCAN": [188, 189, 199], "LAK": [158, 159, 169], "HSE06": [156, 157, 168]}}, {"nucleus": "⁶⁷Zn of atom 62", "neighbours": "O at 1.90, 1.90, 2.10 and 2.19 Å; nearest metal Zn at 3.05 Å", "from_the_defect_Å": 4.84, "in_the_perfect_film": "O at 1.90, 1.90, 2.09 and 2.16 Å; nearest metal Zn at 3.08 Å", "moved_from_there_Å": 0.03, "spin_in_s,_p_and_d": {"r²SCAN": "0.008 0.002 0.001", "LAK": "0.007 0.002 0.001", "HSE06": "0.007 0.002 0.001"}, "isotropic_coupling_MHz": {"r²SCAN": 36.3, "LAK": 31.3, "HSE06": 30.7}, "principal_values_MHz": {"r²SCAN": [35.6, 36.0, 37.5], "LAK": [30.5, 30.9, 32.6], "HSE06": [29.9, 30.3, 31.9]}}, {"nucleus": "⁶⁹Ga of atom 29", "neighbours": "O at 1.81, 1.86, 1.87 and 1.92 Å; nearest metal Ga at 3.04 Å", "from_the_defect_Å": 4.73, "in_the_perfect_film": "O at 1.81, 1.87, 1.87 and 1.92 Å; nearest metal Ga at 3.04 Å", "moved_from_there_Å": 0.07, "spin_in_s,_p_and_d": {"r²SCAN": "0.007 0.002 0.001", "LAK": "0.006 0.002 0.001", "HSE06": "0.006 0.002 0.001"}, "isotropic_coupling_MHz": {"r²SCAN": 141, "LAK": 116, "HSE06": 111}, "principal_values_MHz": {"r²SCAN": [139, 140, 145], "LAK": [114, 114, 120], "HSE06": [109, 109, 115]}}], "ESR_pattern's_standard_deviation_mT": {"whole": {"r²SCAN": 147.2, "LAK": 158.9, "HSE06": 156.1}, "without_the_nucleus_that_adds_most": {"r²SCAN": 10.3, "LAK": 8.7, "HSE06": 8.5}}, "run_times": ["r²SCAN single point with spin, and hyperfine couplings, in VASP (162 atoms): 1,285 s on 16 vCPUs (Intel Xeon).", "LAK single point with spin, and hyperfine couplings, in VASP (162 atoms): 1,842 s on 16 vCPUs (Intel Xeon).", "HSE06 single point with spin, and hyperfine couplings, in VASP (162 atoms): 2,397 s on 32 vCPUs (Intel Xeon)."]}